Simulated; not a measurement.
{"formula": "Sc3GaN", "space_group": "Pm-3m", "property": "dilute substitutional solute", "of": {"solute": "Pt"}, "method": {"name": "r²SCAN supercell, relaxed in a fixed cell and corrected for its strain", "program": "dft", "known_error": "In pure non-magnetic metals, plain r²SCAN missed 22 measured heats of solution by 0.13 eV on average and up to 0.5, 32 changes of volume by 0.6 Å³ and up to 3.8, with transition metals' the worst, and 18 bindings with a vacancy by 0.07 eV and up to 0.2, and all three heats at saturation were 0.3 to 0.7 eV too high; no compound was checked."}, "notes": ["One atom of Pt took the place of one of Ga or Sc or N in a supercell of 50 atoms that repeats every 9.8 Å, and the atoms were relaxed in the fixed cell. Each of three unlike sites was calculated.", "Only the kinds of vacancy beside the solute were calculated, and the host's commonest may be another."], "structure": {"cell": {"a": 4.369}, "sites": [["Sc", "3c", 0, 0.5, 0.5], ["Ga", "1a", 0, 0, 0], ["N", "1b", 0.5, 0.5, 0.5]], "relaxed_in": "r²SCAN", "starting_structure": "a calculated one, made by putting other elements into a structure from the Materials Project or the Crystallography Open Database and relaxing it with the learned potential PET-OMat"}, "values": {"replaces": "Ga", "heat_of_solution_from_its_element_eV": -3.14, "chemical_potential_of_the_replaced_atom_for_that_heat_from_its_element_eV": -2.04, "heat_of_solution_at_saturation_eV": -0.04, "change_of_volume_Å3_per_solute_atom": -0.4, "strongest_binding_with_a_neighbouring_vacancy_that_is_not_rare_at_that_chemical_potential_eV": -0.24, "that_vacancy_is_of": "Sc"}, "ground_state": {"method": "r²SCAN", "program": "dft", "energy_above_hull_meV_per_atom": 0, "magnetic_order": "none"}, "notes_on_the_results": {"notes": ["Its heat of solution on Ga is −3.14 eV, counted from fcc Pt (space group Fm-3m), so dissolving it gives off heat. That is for the growth of the host that favours the solute most, with a chemical potential, counted from the element at 0 K, of −2.04 eV for Ga, in equilibrium with elemental Sc and solid Sc₆N₅ from Alexandria. The heat would be 0.35 eV on Sc and 2.13 eV on N, in the growth that favours each. So those differences needn't be site preferences. The Pt prefers the site of Ga to that of Sc by 4.21 eV where the host is grown poorest in Ga, the site of Ga to that of Sc by 2.11 eV where it is poorest in Sc, and the site of Ga to that of Sc by 3.80 eV where it is poorest in N. At saturation the heat on Ga is −0.04 eV, with chemical potentials, counted from the elements at 0 K, of −2.70 eV for Pt and −1.64 eV for Ga, in equilibrium with solid ScN from the Materials Project and solid Sc₂Pt from the Materials Project. With little or no cost even then, it may dissolve far beyond the dilute limit, or form a compound that isn't listed.", "With the Pt on Ga, relaxing moves the nearest atoms: 12 Sc by 0.05 Å inwards on average. The Pt stays on the site, and as nearest neighbours has 12 Sc at 3.04 Å. By the cell's stress and the host's bulk modulus, each atom of Pt would shrink the crystal by 0.4 Å³, or 3% of a mean atom's volume. The Pt has next to no moment.", "On Sc the Pt would change the volume by +2.1 Å³, ends 1.19 Å off the site, and has 3 Sc at 2.56 to 3.02 Å, 2 Ga at 2.58 Å and 2 N at 2.57 to 2.62 Å. On N it would change the volume by +37.2 Å³, and has 6 Sc at 2.40 Å.", "Its binding energy with a vacancy of Sc at 3.09 Å is −0.24 eV, so they repel. There the Pt, which is on Ga, moves 0.13 Å away from the empty site. With other neighbours it is 0.07 eV for Ga at 4.37 Å. Each is counted from the solute and the vacancy in cells of their own, with every cell corrected for its strain. A lone vacancy takes 1.99 eV on Sc and 2.54 eV on Ga, in the growth for which the heat of solution is given. A kind that takes over 0.3 eV more than the cheapest is rare, and its binding doesn't count. In the cell that gives the binding of −0.24 eV, one Ga lies 5.4 Å away, about as far as the supercell reaches, yet its bond to one Sc, which is 5.4 Å from the defect, goes from 3.09 to 3.21 Å. So the distortion may be that of the defect and its copies together, and a lone one's may differ.", "No site between the atoms was calculated. Each cell was relaxed again after the Pt, or a lone vacancy's neighbour, had been pushed 0.3 Å off its place, so that no symmetry could hold it. That lowered the cell's energy by 0.64 eV for the lone Pt on Sc, and the results above are for that form. A lower form may still have been missed. Zero-point motion and the entropy of vibrations are left out."]}, "run_times": {"this_property": ["Choice of a supercell: 3 s on 16 vCPUs (AMD EPYC).", "r²SCAN single point, 3 runs (5 atoms, 1,800 k-points): 73 to 77 s each on 4 vCPUs (Intel Xeon), summing to 3.8 min.", "r²SCAN single point, 18 runs: from 68 s (50 atoms, 3×3×3 k-mesh, spin-polarised) to 16 min (50 atoms, 180 k-points, spin-polarised) on 16 vCPUs, summing to 77 min.", "r²SCAN relaxation in a fixed cell, 25 runs (3×3×3 k-mesh): from 35 s (50 atoms, 4 steps) to 15 min (50 atoms, spin-polarised, 5 steps) on 16 vCPUs, summing to 53 min.", "Together these used 35 vCPU-hours.", "Its runs, timed or not, include those on the perfect crystal, but not any shared ones behind its elements' energies and its competing phases."]}}